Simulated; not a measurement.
{"formula": "NpO2(IO3)2", "space_group": "P2_1/c", "property": "electric field gradients and quadrupole couplings", "method": {"name": "r²SCAN+rVV10", "program": "dft", "known_error": "In our tests on 74 crystals, none a known magnet or with a U, 83 quadrupole couplings lay typically 10% from the measured ones, but small ones can be far off, and in four salts with nearly degenerate d orbitals Fe's Mössbauer splittings were mostly 1.6 to 3 times too large."}, "notes": ["The gradients are for atoms at rest. Vzz is the tensor's principal value of largest size. A coupling is the size of eQVzz/h, for the isotope's tabulated quadrupole moment Q (Stone, IAEA, INDC(NDS)-0833, 2021). A site's number counts its element's sites in the structure's order.", "Spin–orbit coupling is left out, which can move the gradients at and beside Np and I. In our tests it moved some heavy elements' by next to nothing, and Bi's in Bi₂Se₃ by over half.", "The gradients are those of the magnetic state, whose order, uneven filling of the orbitals or slight distortion can give a site a gradient or an asymmetry that the structure's symmetry forbids. Where it makes a site's atoms differ, the largest is given. An NQR line leaves out the hyperfine field of that order, which would split it.", "The remaining notes are on the crystal's structure and ground state.", "A partly filled 5f shell has several states in r²SCAN, and a calculation can end in one that is up to 0.1 eV per atom above the lowest, with another gap and another ranking of the magnetic orders.", "The ground state's moments on neptunium are the spins alone, without the orbital moments that spin–orbit coupling brings. The real moments on neptunium, and their order, may be quite different, or they may vanish.", "r²SCAN puts the filled 5f levels of neptunium too high and the empty ones too low, so the real gap may be much wider than r²SCAN's, as it was by 1.5 to 2 eV in our tests of three dioxides.", "The ground state's two gaps alone don't show whether spin–orbit coupling has inverted the bands.", "With spin–orbit coupling a gap in r²SCAN+rVV10 is usually too narrow, unless the bands are inverted, so it needn't be nearer the real one than the gap without.", "r²SCAN+rVV10 can choose the wrong magnetic order, or give one to a crystal that really has none."], "caution": "The crystal's structure or ground state is in some doubt; see the notes after the results.", "structure": {"cell": {"a": 4.183, "b": 16.757, "c": 5.51, "beta": 118.15}, "sites": [["Np", "2a", 0, 0, 0], ["I", "4e", 0.3971, 0.1632, 0.7288], ["O", "4e", 0.1629, 0.6321, 0.7388], ["O", "4e", 0.185, 0.052, 0.3153], ["O", "4e", 0.422, 0.0651, 0.8972], ["O", "4e", 0.4336, 0.7225, 0.4631]], "relaxed_in": "r²SCAN+rVV10", "starting_structure": "a guess, made by putting other elements into another crystal's structure, and relaxing or resizing it with learned potentials"}, "values": {"sites": {"Np": {"Vzz_1e21_V_per_m2": null}, "I": {"Vzz_1e21_V_per_m2": -57.8, "asymmetry": 0.33, "Vzz_axis": "at 52° to its shortest bond (to O)", "isotope": "127I", "quadrupole_coupling_size_MHz": 961, "highest_NQR_line_MHz": 282}, "O1": {"Vzz_1e21_V_per_m2": 14.5, "asymmetry": 0.25, "isotope": "17O", "quadrupole_coupling_size_MHz": 9.0, "highest_NQR_line_MHz": 2.67}, "O2": {"Vzz_1e21_V_per_m2": 2.76, "asymmetry": 0.19, "isotope": "17O", "quadrupole_coupling_size_MHz": 1.71, "highest_NQR_line_MHz": 0.509}, "O3": {"Vzz_1e21_V_per_m2": 13.0, "asymmetry": 0.37, "isotope": "17O", "quadrupole_coupling_size_MHz": 8.08, "highest_NQR_line_MHz": 2.36}, "O4": {"Vzz_1e21_V_per_m2": 15.1, "asymmetry": 0.15, "isotope": "17O", "quadrupole_coupling_size_MHz": 9.35, "highest_NQR_line_MHz": 2.79}}}, "ground_state": {"method": "r²SCAN+rVV10", "program": "dft", "energy_above_hull_meV_per_atom": 0, "magnetic_order": "ferromagnetic", "kind_of_order_is_decided_in_this_method": false}, "notes_on_the_results": {"notes": ["In 10²¹ V/m², Vzz comes out as +96.9 (asymmetry 0.28) at Np. That isn't given as a value, since the f shell may be partly filled, and this calculation can't be relied on for which of its orbitals are filled.", "By Löwdin's projections, I's p orbital along the axis of Vzz holds 1.13 electrons, and the two across it 0.82 each on average. These counts move charge from anions to cations, so they compare only between sites with like neighbours, and to about 0.03 electron. In our tests such counts followed large changes of a gradient, but not always those of about 10%.", "The remaining notes are on the crystal's structure and ground state.", "The magnetic order is undecided, since the lowest states are too close to rank with confidence.", "The gap depends on the order: in r²SCAN+rVV10 and on the same k-points, another state, with opposed spins and no net moment, has a gap that is 0.06 eV wider."]}, "run_times": {"this_property": ["r²SCAN+rVV10 single point with electric field gradients (22 atoms, 144 k-points, spin-polarised): 2.1 min on 16 vCPUs (Intel Xeon).", "r²SCAN+rVV10 single point (22 atoms, 144 k-points, spin-polarised): 2.7 min on 16 vCPUs (Intel Xeon).", "Together these used 77 vCPU-minutes."]}}